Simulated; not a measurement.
{"series": "interstitial H in a stack of amorphous HfO₂ on monolayer WSe₂, by its depth at interface 1, monolayer WSe₂ under amorphous HfO₂", "what_changes": "its depth, and with it the local bonds and strain, and the potential of any built-in field, which in a glass is an accident of this small cell", "about": "These values are gathered from the members' own records, and the series may have further members that aren't given here. A pair of members is compared in the methods that have both. The methods disagree on it if two put it in opposite orders, each by more than any stated margin, and it's otherwise too close to tell if one is within that margin. Signs are counted likewise. A percentage is null where the mean size is within the margin. Agreement between methods doesn't show that they're right.", "quantities": [{"quantity": "the formation energy of charge 0, in eV, with atoms exchanged with their elements", "methods_and_checks": ["Plane-wave PAW DFT, with waves that fade out about a cutoff of 510 eV and end at 561, the one k-point (¼, ¼, ¼) and 0.01 eV of Gaussian smearing. The meta-GGA r²SCAN and the screened hybrid HSE06 each relaxed all the atoms, at a fixed lattice. In this stack r²SCAN has rVV10 and HSE06 has D3(BJ), and the others have no dispersion. In the model that corrects for periodic images, the sheet has its bulk crystal's permittivities over one layer's spacing, and a further 0.6 Å of vacuum, with smoothed edges, parts it from the insulator on each side. That width was fitted to the far atoms' potentials in 58 charged states of such stacks with glasses, and in five with h-BN. Each cell is a periodic stack of 200 to 350 atoms or so, and a charge's images are corrected for in a model of layered dielectrics. Each charge has the lowest form that a search found near that site with the charge kept at the defect. Where a level lies outside the stack's gap, one of its charges is only metastable, and may lie several eV over a form that gives its carrier to the bands. A layer's band edges are calculated apart, in the same functional on a k-mesh, and lined up by the potential at its inner atoms. They are the bulk material's, and lack a thin layer's confinement, though a monolayer's are those of the lone sheet. A crystal's have r²SCAN's shift from spin–orbit coupling, which nothing else has, and a glass's lie in the tails of its bands. Against 10 measured levels of dangling bonds at Si and SiC under SiO₂, HSE06 was 0.58 eV off on average (28% of the gap). That failed our check, as it did no better between like cases than predicting no change. On Si its +1/0 levels were on average 0.31 eV too low (28%), and its 0/−1 levels 0.13 eV too high (12%). On SiC those of a C adatom over a second-layer C, which may not be the measured centre, were 2.01 eV too high (62%). Against 46 measured levels of main-group defects in bulk crystals, placed in the middle of such stacks' channels, HSE06 gave a value for 43, and was 0.13 eV off on average (7% of the gap). That missed our marks, but beat predicting no change between like cases. Against 24 measured levels of transition metals placed likewise, HSE06 was 0.18 eV off on average (13% of the gap). That passed our check. Against 9 measured levels in insulators, which are less surely assigned, HSE06 gave a value for 7, and was 0.54 eV off on average (8% of the insulator's calculated gap), mostly too low. That missed our marks, but beat predicting no change between like cases. Against 36 measured valence offsets at insulators, HSE06 was 0.73 eV off on average (36% of their size), mostly too low. That missed our marks, but beat predicting no change between like cases. HSE06's isotropic hyperfine couplings were a median of 22% from 9 measured ones. That missed our marks, but beat predicting no change between like cases."], "members": [{"member": "0.4 Å into the monolayer WSe₂ from interface 1, monolayer WSe₂ under amorphous HfO₂ (started beside O185)", "note": "In charge 0 the atoms ended in different forms in HSE06 and r²SCAN, so part of their difference is one of structure.", "HSE06": 1.91, "HISS": 2.05, "r²SCAN": 1.82}, {"member": "0.3 Å into the monolayer WSe₂ from interface 1, monolayer WSe₂ under amorphous HfO₂ (started beside Se7)", "HSE06": 1.74, "HISS": 2.01, "r²SCAN": 1.66}, {"member": "0.3 Å into the monolayer WSe₂ from interface 1, monolayer WSe₂ under amorphous HfO₂ (started beside O132)", "note": "In charge −1 the atoms ended in different forms in HSE06 and r²SCAN, so part of their difference is one of structure.", "HSE06": 1.74, "HISS": 2.01, "r²SCAN": 1.66}], "agreement": {"margin": 0.05, "all methods": {"on_each_member's_sign": {"agree": 3, "disagree": 0}, "on_each_pair's_order": {"agree": 0, "disagree": 0, "too_close_to_tell": 3}}, "HISS against HSE06": {"on_each_member's_sign": {"agree": 3, "disagree": 0}, "on_each_pair's_order": {"agree": 0, "disagree": 0, "too_close_to_tell": 3}, "mean_difference": 0.227, "mean_absolute_difference_as_percent_of_the_mean_size": 12.6, "mean_absolute_difference_in_changes_between_members_as_percent_of_their_mean_size": 76.5}, "r²SCAN against HSE06": {"on_each_member's_sign": {"agree": 3, "disagree": 0}, "on_each_pair's_order": {"agree": 2, "disagree": 0, "too_close_to_tell": 1}, "mean_difference": -0.0833, "mean_absolute_difference_as_percent_of_the_mean_size": 4.6, "mean_absolute_difference_in_changes_between_members_as_percent_of_their_mean_size": 5.9}}}, {"quantity": "the level 0/−1, in eV over the valence edge of monolayer WSe₂", "methods_and_checks": ["Plane-wave PAW DFT, with waves that fade out about a cutoff of 510 eV and end at 561, the one k-point (¼, ¼, ¼) and 0.01 eV of Gaussian smearing. The meta-GGA r²SCAN and the screened hybrid HSE06 each relaxed all the atoms, at a fixed lattice. In this stack r²SCAN has rVV10 and HSE06 has D3(BJ), and the others have no dispersion. In the model that corrects for periodic images, the sheet has its bulk crystal's permittivities over one layer's spacing, and a further 0.6 Å of vacuum, with smoothed edges, parts it from the insulator on each side. That width was fitted to the far atoms' potentials in 58 charged states of such stacks with glasses, and in five with h-BN. Each cell is a periodic stack of 200 to 350 atoms or so, and a charge's images are corrected for in a model of layered dielectrics. Each charge has the lowest form that a search found near that site with the charge kept at the defect. Where a level lies outside the stack's gap, one of its charges is only metastable, and may lie several eV over a form that gives its carrier to the bands. A layer's band edges are calculated apart, in the same functional on a k-mesh, and lined up by the potential at its inner atoms. They are the bulk material's, and lack a thin layer's confinement, though a monolayer's are those of the lone sheet. A crystal's have r²SCAN's shift from spin–orbit coupling, which nothing else has, and a glass's lie in the tails of its bands. Against 10 measured levels of dangling bonds at Si and SiC under SiO₂, HSE06 was 0.58 eV off on average (28% of the gap). That failed our check, as it did no better between like cases than predicting no change. On Si its +1/0 levels were on average 0.31 eV too low (28%), and its 0/−1 levels 0.13 eV too high (12%). On SiC those of a C adatom over a second-layer C, which may not be the measured centre, were 2.01 eV too high (62%). Against 46 measured levels of main-group defects in bulk crystals, placed in the middle of such stacks' channels, HSE06 gave a value for 43, and was 0.13 eV off on average (7% of the gap). That missed our marks, but beat predicting no change between like cases. Against 24 measured levels of transition metals placed likewise, HSE06 was 0.18 eV off on average (13% of the gap). That passed our check. Against 9 measured levels in insulators, which are less surely assigned, HSE06 gave a value for 7, and was 0.54 eV off on average (8% of the insulator's calculated gap), mostly too low. That missed our marks, but beat predicting no change between like cases. Against 36 measured valence offsets at insulators, HSE06 was 0.73 eV off on average (36% of their size), mostly too low. That missed our marks, but beat predicting no change between like cases. HSE06's isotropic hyperfine couplings were a median of 22% from 9 measured ones. That missed our marks, but beat predicting no change between like cases."], "members": [{"member": "in charge 0, 0.3 Å into the monolayer WSe₂ from interface 1, monolayer WSe₂ under amorphous HfO₂; in charge −1, 0.1 Å into the monolayer WSe₂ from interface 1, monolayer WSe₂ under amorphous HfO₂ (started beside Se7)", "note": "In HSE06 these two charges are never the lowest together.", "HSE06": -0.01, "HISS": -0.07, "TASK": 0.03, "r²SCAN": -0.09}, {"member": "in charge 0, 0.4 Å into the monolayer WSe₂ from interface 1, monolayer WSe₂ under amorphous HfO₂; in charge −1, 1.2 Å into the amorphous HfO₂ from interface 1, monolayer WSe₂ under amorphous HfO₂ (started beside O185)", "note": "In HSE06 these two charges are never the lowest together. In charge 0 the atoms ended in different forms in HSE06 and r²SCAN, so part of their difference is one of structure.", "HSE06": -0.14, "HISS": -0.14, "TASK": -0.38, "r²SCAN": -0.32}, {"member": "in charge 0, 0.3 Å into the monolayer WSe₂ from interface 1, monolayer WSe₂ under amorphous HfO₂; in charge −1, 1.2 Å into the amorphous HfO₂ from interface 1, monolayer WSe₂ under amorphous HfO₂ (started beside O132)", "note": "In HSE06 these two charges are never the lowest together. In charge −1 the atoms ended in different forms in HSE06 and r²SCAN, so part of their difference is one of structure.", "HSE06": 0.02, "HISS": -0.1, "TASK": -0.36, "r²SCAN": -0.17}], "agreement": {"margin": 0.05, "HISS against HSE06": {"on_each_member's_sign": {"agree": 1, "disagree": 0, "too_close_to_tell": 2}, "on_each_pair's_order": {"agree": 1, "disagree": 0, "too_close_to_tell": 2}, "mean_difference": -0.06, "mean_absolute_difference_as_percent_of_the_mean_size": 105.9, "mean_absolute_difference_in_changes_between_members_as_percent_of_their_mean_size": 75.0}, "TASK against HSE06": {"on_each_member's_sign": {"agree": 1, "disagree": 0, "too_close_to_tell": 2}, "on_each_pair's_order": {"agree": 1, "disagree": 0, "too_close_to_tell": 2}, "mean_difference": -0.193, "mean_absolute_difference_as_percent_of_the_mean_size": 388.2, "mean_absolute_difference_in_changes_between_members_as_percent_of_their_mean_size": 262.5}, "r²SCAN against HSE06": {"on_each_member's_sign": {"agree": 1, "disagree": 0, "too_close_to_tell": 2}, "on_each_pair's_order": {"agree": 2, "disagree": 0, "too_close_to_tell": 1}, "mean_difference": -0.15, "mean_absolute_difference_as_percent_of_the_mean_size": 264.7, "mean_absolute_difference_in_changes_between_members_as_percent_of_their_mean_size": 68.7}}}, {"quantity": "the formation energy of charge −1, in eV, with atoms exchanged with their elements and the Fermi level at the valence edge of monolayer WSe₂", "methods_and_checks": ["Plane-wave PAW DFT, with waves that fade out about a cutoff of 510 eV and end at 561, the one k-point (¼, ¼, ¼) and 0.01 eV of Gaussian smearing. The meta-GGA r²SCAN and the screened hybrid HSE06 each relaxed all the atoms, at a fixed lattice. In this stack r²SCAN has rVV10 and HSE06 has D3(BJ), and the others have no dispersion. In the model that corrects for periodic images, the sheet has its bulk crystal's permittivities over one layer's spacing, and a further 0.6 Å of vacuum, with smoothed edges, parts it from the insulator on each side. That width was fitted to the far atoms' potentials in 58 charged states of such stacks with glasses, and in five with h-BN. Each cell is a periodic stack of 200 to 350 atoms or so, and a charge's images are corrected for in a model of layered dielectrics. Each charge has the lowest form that a search found near that site with the charge kept at the defect. Where a level lies outside the stack's gap, one of its charges is only metastable, and may lie several eV over a form that gives its carrier to the bands. A layer's band edges are calculated apart, in the same functional on a k-mesh, and lined up by the potential at its inner atoms. They are the bulk material's, and lack a thin layer's confinement, though a monolayer's are those of the lone sheet. A crystal's have r²SCAN's shift from spin–orbit coupling, which nothing else has, and a glass's lie in the tails of its bands. Against 10 measured levels of dangling bonds at Si and SiC under SiO₂, HSE06 was 0.58 eV off on average (28% of the gap). That failed our check, as it did no better between like cases than predicting no change. On Si its +1/0 levels were on average 0.31 eV too low (28%), and its 0/−1 levels 0.13 eV too high (12%). On SiC those of a C adatom over a second-layer C, which may not be the measured centre, were 2.01 eV too high (62%). Against 46 measured levels of main-group defects in bulk crystals, placed in the middle of such stacks' channels, HSE06 gave a value for 43, and was 0.13 eV off on average (7% of the gap). That missed our marks, but beat predicting no change between like cases. Against 24 measured levels of transition metals placed likewise, HSE06 was 0.18 eV off on average (13% of the gap). That passed our check. Against 9 measured levels in insulators, which are less surely assigned, HSE06 gave a value for 7, and was 0.54 eV off on average (8% of the insulator's calculated gap), mostly too low. That missed our marks, but beat predicting no change between like cases. Against 36 measured valence offsets at insulators, HSE06 was 0.73 eV off on average (36% of their size), mostly too low. That missed our marks, but beat predicting no change between like cases. HSE06's isotropic hyperfine couplings were a median of 22% from 9 measured ones. That missed our marks, but beat predicting no change between like cases."], "members": [{"member": "0.1 Å into the monolayer WSe₂ from interface 1, monolayer WSe₂ under amorphous HfO₂ (started beside Se7)", "HSE06": 1.73, "HISS": 1.93, "r²SCAN": 1.57}, {"member": "1.2 Å into the amorphous HfO₂ from interface 1, monolayer WSe₂ under amorphous HfO₂ (started beside O185)", "note": "In charge 0 the atoms ended in different forms in HSE06 and r²SCAN, so part of their difference is one of structure.", "HSE06": 1.77, "HISS": 1.91, "r²SCAN": 1.5}, {"member": "1.2 Å into the amorphous HfO₂ from interface 1, monolayer WSe₂ under amorphous HfO₂ (started beside O132)", "note": "In charge −1 the atoms ended in different forms in HSE06 and r²SCAN, so part of their difference is one of structure.", "HSE06": 1.77, "HISS": 1.91, "r²SCAN": 1.49}, {"member": "3.8 Å into the amorphous HfO₂ from interface 1, monolayer WSe₂ under amorphous HfO₂ (started beside O136)", "HSE06": 1.54, "HISS": 1.76, "r²SCAN": 1.33}, {"member": "6.6 Å into the amorphous HfO₂ from interface 2, monolayer WSe₂ over amorphous HfO₂ (started beside O142)", "note": "Its own record counts from the other face of monolayer WSe₂, whose edge differs by -0.02 eV in HSE06. In charge −1 the atoms ended in different forms in HSE06 and r²SCAN, so part of their difference is one of structure.", "HSE06": 2.04, "HISS": 2.28, "r²SCAN": 1.84}], "agreement": {"margin": 0.05, "all methods": {"on_each_member's_sign": {"agree": 5, "disagree": 0}, "on_each_pair's_order": {"agree": 7, "disagree": 0, "too_close_to_tell": 3}}, "HISS against HSE06": {"on_each_member's_sign": {"agree": 5, "disagree": 0}, "on_each_pair's_order": {"agree": 7, "disagree": 0, "too_close_to_tell": 3}, "mean_difference": 0.188, "mean_absolute_difference_as_percent_of_the_mean_size": 10.6, "mean_absolute_difference_in_changes_between_members_as_percent_of_their_mean_size": 26.9}, "r²SCAN against HSE06": {"on_each_member's_sign": {"agree": 5, "disagree": 0}, "on_each_pair's_order": {"agree": 7, "disagree": 0, "too_close_to_tell": 3}, "mean_difference": -0.224, "mean_absolute_difference_as_percent_of_the_mean_size": 12.7, "mean_absolute_difference_in_changes_between_members_as_percent_of_their_mean_size": 29.8}}}, {"quantity": "the level +1/0, in eV over the valence edge of monolayer WSe₂", "methods_and_checks": ["Plane-wave PAW DFT, with waves that fade out about a cutoff of 510 eV and end at 561, the one k-point (¼, ¼, ¼) and 0.01 eV of Gaussian smearing. The meta-GGA r²SCAN and the screened hybrid HSE06 each relaxed all the atoms, at a fixed lattice. In this stack r²SCAN has rVV10 and HSE06 has D3(BJ), and the others have no dispersion. In the model that corrects for periodic images, the sheet has its bulk crystal's permittivities over one layer's spacing, and a further 0.6 Å of vacuum, with smoothed edges, parts it from the insulator on each side. That width was fitted to the far atoms' potentials in 58 charged states of such stacks with glasses, and in five with h-BN. Each cell is a periodic stack of 200 to 350 atoms or so, and a charge's images are corrected for in a model of layered dielectrics. Each charge has the lowest form that a search found near that site with the charge kept at the defect. Where a level lies outside the stack's gap, one of its charges is only metastable, and may lie several eV over a form that gives its carrier to the bands. A layer's band edges are calculated apart, in the same functional on a k-mesh, and lined up by the potential at its inner atoms. They are the bulk material's, and lack a thin layer's confinement, though a monolayer's are those of the lone sheet. A crystal's have r²SCAN's shift from spin–orbit coupling, which nothing else has, and a glass's lie in the tails of its bands. Against 10 measured levels of dangling bonds at Si and SiC under SiO₂, HSE06 was 0.58 eV off on average (28% of the gap). That failed our check, as it did no better between like cases than predicting no change. On Si its +1/0 levels were on average 0.31 eV too low (28%), and its 0/−1 levels 0.13 eV too high (12%). On SiC those of a C adatom over a second-layer C, which may not be the measured centre, were 2.01 eV too high (62%). Against 46 measured levels of main-group defects in bulk crystals, placed in the middle of such stacks' channels, HSE06 gave a value for 43, and was 0.13 eV off on average (7% of the gap). That missed our marks, but beat predicting no change between like cases. Against 24 measured levels of transition metals placed likewise, HSE06 was 0.18 eV off on average (13% of the gap). That passed our check. Against 9 measured levels in insulators, which are less surely assigned, HSE06 gave a value for 7, and was 0.54 eV off on average (8% of the insulator's calculated gap), mostly too low. That missed our marks, but beat predicting no change between like cases. Against 36 measured valence offsets at insulators, HSE06 was 0.73 eV off on average (36% of their size), mostly too low. That missed our marks, but beat predicting no change between like cases. HSE06's isotropic hyperfine couplings were a median of 22% from 9 measured ones. That missed our marks, but beat predicting no change between like cases."], "members": [{"member": "in charge +1, 0.6 Å into the amorphous HfO₂ from interface 1, monolayer WSe₂ under amorphous HfO₂; in charge 0, 0.3 Å into the monolayer WSe₂ from interface 1, monolayer WSe₂ under amorphous HfO₂ (started beside Se7)", "note": "In HSE06 these two charges are never the lowest together.", "HSE06": 3.19, "HISS": 3.49, "TASK": 3.18, "r²SCAN": 2.73}, {"member": "in charge +1, 0.8 Å into the amorphous HfO₂ from interface 1, monolayer WSe₂ under amorphous HfO₂; in charge 0, 0.3 Å into the monolayer WSe₂ from interface 1, monolayer WSe₂ under amorphous HfO₂ (started beside O132)", "note": "In HSE06 these two charges are never the lowest together. In charge −1 the atoms ended in different forms in HSE06 and r²SCAN, so part of their difference is one of structure.", "HSE06": 2.67, "HISS": 2.92, "TASK": 2.72, "r²SCAN": 2.22}, {"member": "in charge +1, 1.7 Å into the amorphous HfO₂ from interface 1, monolayer WSe₂ under amorphous HfO₂; in charge 0, 0.4 Å into the monolayer WSe₂ from interface 1, monolayer WSe₂ under amorphous HfO₂ (started beside O185)", "note": "In HSE06 these two charges are never the lowest together. In charge 0 the atoms ended in different forms in HSE06 and r²SCAN, so part of their difference is one of structure.", "HSE06": 2.78, "HISS": 2.92, "TASK": 2.67, "r²SCAN": 2.24}], "agreement": {"margin": 0.05, "HISS against HSE06": {"on_each_member's_sign": {"agree": 3, "disagree": 0}, "on_each_pair's_order": {"agree": 2, "disagree": 0, "too_close_to_tell": 1}, "mean_difference": 0.23, "mean_absolute_difference_as_percent_of_the_mean_size": 8.0, "mean_absolute_difference_in_changes_between_members_as_percent_of_their_mean_size": 30.8}, "TASK against HSE06": {"on_each_member's_sign": {"agree": 3, "disagree": 0}, "on_each_pair's_order": {"agree": 2, "disagree": 0, "too_close_to_tell": 1}, "mean_difference": -0.0233, "mean_absolute_difference_as_percent_of_the_mean_size": 2.0, "mean_absolute_difference_in_changes_between_members_as_percent_of_their_mean_size": 30.8}, "r²SCAN against HSE06": {"on_each_member's_sign": {"agree": 3, "disagree": 0}, "on_each_pair's_order": {"agree": 2, "disagree": 0, "too_close_to_tell": 1}, "mean_difference": -0.483, "mean_absolute_difference_as_percent_of_the_mean_size": 16.8, "mean_absolute_difference_in_changes_between_members_as_percent_of_their_mean_size": 17.3}}}, {"quantity": "the level +1/−1, in eV over the valence edge of monolayer WSe₂", "methods_and_checks": ["Plane-wave PAW DFT, with waves that fade out about a cutoff of 510 eV and end at 561, the one k-point (¼, ¼, ¼) and 0.01 eV of Gaussian smearing. The meta-GGA r²SCAN and the screened hybrid HSE06 each relaxed all the atoms, at a fixed lattice. In this stack r²SCAN has rVV10 and HSE06 has D3(BJ), and the others have no dispersion. In the model that corrects for periodic images, the sheet has its bulk crystal's permittivities over one layer's spacing, and a further 0.6 Å of vacuum, with smoothed edges, parts it from the insulator on each side. That width was fitted to the far atoms' potentials in 58 charged states of such stacks with glasses, and in five with h-BN. Each cell is a periodic stack of 200 to 350 atoms or so, and a charge's images are corrected for in a model of layered dielectrics. Each charge has the lowest form that a search found near that site with the charge kept at the defect. Where a level lies outside the stack's gap, one of its charges is only metastable, and may lie several eV over a form that gives its carrier to the bands. A layer's band edges are calculated apart, in the same functional on a k-mesh, and lined up by the potential at its inner atoms. They are the bulk material's, and lack a thin layer's confinement, though a monolayer's are those of the lone sheet. A crystal's have r²SCAN's shift from spin–orbit coupling, which nothing else has, and a glass's lie in the tails of its bands. Against 10 measured levels of dangling bonds at Si and SiC under SiO₂, HSE06 was 0.58 eV off on average (28% of the gap). That failed our check, as it did no better between like cases than predicting no change. On Si its +1/0 levels were on average 0.31 eV too low (28%), and its 0/−1 levels 0.13 eV too high (12%). On SiC those of a C adatom over a second-layer C, which may not be the measured centre, were 2.01 eV too high (62%). Against 46 measured levels of main-group defects in bulk crystals, placed in the middle of such stacks' channels, HSE06 gave a value for 43, and was 0.13 eV off on average (7% of the gap). That missed our marks, but beat predicting no change between like cases. Against 24 measured levels of transition metals placed likewise, HSE06 was 0.18 eV off on average (13% of the gap). That passed our check. Against 9 measured levels in insulators, which are less surely assigned, HSE06 gave a value for 7, and was 0.54 eV off on average (8% of the insulator's calculated gap), mostly too low. That missed our marks, but beat predicting no change between like cases. Against 36 measured valence offsets at insulators, HSE06 was 0.73 eV off on average (36% of their size), mostly too low. That missed our marks, but beat predicting no change between like cases. HSE06's isotropic hyperfine couplings were a median of 22% from 9 measured ones. That missed our marks, but beat predicting no change between like cases."], "members": [{"member": "in charge +1, 0.6 Å into the amorphous HfO₂ from interface 1, monolayer WSe₂ under amorphous HfO₂; in charge −1, 0.1 Å into the monolayer WSe₂ from interface 1, monolayer WSe₂ under amorphous HfO₂ (started beside Se7)", "HSE06": 1.59, "HISS": 1.71, "TASK": 1.6, "r²SCAN": 1.32}, {"member": "in charge +1, 0.8 Å into the amorphous HfO₂ from interface 1, monolayer WSe₂ under amorphous HfO₂; in charge −1, 1.2 Å into the amorphous HfO₂ from interface 1, monolayer WSe₂ under amorphous HfO₂ (started beside O132)", "note": "In charge −1 the atoms ended in different forms in HSE06 and r²SCAN, so part of their difference is one of structure.", "HSE06": 1.35, "HISS": 1.41, "TASK": 1.18, "r²SCAN": 1.02}, {"member": "in charge +1, 1.7 Å into the amorphous HfO₂ from interface 1, monolayer WSe₂ under amorphous HfO₂; in charge −1, 1.2 Å into the amorphous HfO₂ from interface 1, monolayer WSe₂ under amorphous HfO₂ (started beside O185)", "note": "In charge 0 the atoms ended in different forms in HSE06 and r²SCAN, so part of their difference is one of structure.", "HSE06": 1.32, "HISS": 1.39, "TASK": 1.15, "r²SCAN": 0.96}, {"member": "in charge +1, 4.0 Å into the amorphous HfO₂ from interface 1, monolayer WSe₂ under amorphous HfO₂; in charge −1, 3.8 Å into the amorphous HfO₂ from interface 1, monolayer WSe₂ under amorphous HfO₂ (started beside O136)", "HSE06": 1.15, "HISS": 1.24, "TASK": 0.92, "r²SCAN": 0.84}, {"member": "in charge +1, 6.7 Å into the amorphous HfO₂ from interface 2, monolayer WSe₂ over amorphous HfO₂; in charge −1, 6.6 Å into the amorphous HfO₂ from interface 2, monolayer WSe₂ over amorphous HfO₂ (started beside O142)", "note": "Its own record counts from the other face of monolayer WSe₂, whose edge differs by -0.02 eV in HSE06. In charge −1 the atoms ended in different forms in HSE06 and r²SCAN, so part of their difference is one of structure.", "HSE06": 1.4, "HISS": 1.51, "TASK": 1.2, "r²SCAN": 1.11}], "agreement": {"margin": 0.05, "HISS against HSE06": {"on_each_member's_sign": {"agree": 5, "disagree": 0}, "on_each_pair's_order": {"agree": 8, "disagree": 0, "too_close_to_tell": 2}, "mean_difference": 0.09, "mean_absolute_difference_as_percent_of_the_mean_size": 6.6, "mean_absolute_difference_in_changes_between_members_as_percent_of_their_mean_size": 16.7}, "TASK against HSE06": {"on_each_member's_sign": {"agree": 5, "disagree": 0}, "on_each_pair's_order": {"agree": 7, "disagree": 0, "too_close_to_tell": 3}, "mean_difference": -0.152, "mean_absolute_difference_as_percent_of_the_mean_size": 11.5, "mean_absolute_difference_in_changes_between_members_as_percent_of_their_mean_size": 53.1}, "r²SCAN against HSE06": {"on_each_member's_sign": {"agree": 5, "disagree": 0}, "on_each_pair's_order": {"agree": 8, "disagree": 0, "too_close_to_tell": 2}, "mean_difference": -0.312, "mean_absolute_difference_as_percent_of_the_mean_size": 22.9, "mean_absolute_difference_in_changes_between_members_as_percent_of_their_mean_size": 22.9}}}, {"quantity": "the formation energy of charge +1, in eV, with atoms exchanged with their elements and the Fermi level at the valence edge of monolayer WSe₂", "methods_and_checks": ["Plane-wave PAW DFT, with waves that fade out about a cutoff of 510 eV and end at 561, the one k-point (¼, ¼, ¼) and 0.01 eV of Gaussian smearing. The meta-GGA r²SCAN and the screened hybrid HSE06 each relaxed all the atoms, at a fixed lattice. In this stack r²SCAN has rVV10 and HSE06 has D3(BJ), and the others have no dispersion. In the model that corrects for periodic images, the sheet has its bulk crystal's permittivities over one layer's spacing, and a further 0.6 Å of vacuum, with smoothed edges, parts it from the insulator on each side. That width was fitted to the far atoms' potentials in 58 charged states of such stacks with glasses, and in five with h-BN. Each cell is a periodic stack of 200 to 350 atoms or so, and a charge's images are corrected for in a model of layered dielectrics. Each charge has the lowest form that a search found near that site with the charge kept at the defect. Where a level lies outside the stack's gap, one of its charges is only metastable, and may lie several eV over a form that gives its carrier to the bands. A layer's band edges are calculated apart, in the same functional on a k-mesh, and lined up by the potential at its inner atoms. They are the bulk material's, and lack a thin layer's confinement, though a monolayer's are those of the lone sheet. A crystal's have r²SCAN's shift from spin–orbit coupling, which nothing else has, and a glass's lie in the tails of its bands. Against 10 measured levels of dangling bonds at Si and SiC under SiO₂, HSE06 was 0.58 eV off on average (28% of the gap). That failed our check, as it did no better between like cases than predicting no change. On Si its +1/0 levels were on average 0.31 eV too low (28%), and its 0/−1 levels 0.13 eV too high (12%). On SiC those of a C adatom over a second-layer C, which may not be the measured centre, were 2.01 eV too high (62%). Against 46 measured levels of main-group defects in bulk crystals, placed in the middle of such stacks' channels, HSE06 gave a value for 43, and was 0.13 eV off on average (7% of the gap). That missed our marks, but beat predicting no change between like cases. Against 24 measured levels of transition metals placed likewise, HSE06 was 0.18 eV off on average (13% of the gap). That passed our check. Against 9 measured levels in insulators, which are less surely assigned, HSE06 gave a value for 7, and was 0.54 eV off on average (8% of the insulator's calculated gap), mostly too low. That missed our marks, but beat predicting no change between like cases. Against 36 measured valence offsets at insulators, HSE06 was 0.73 eV off on average (36% of their size), mostly too low. That missed our marks, but beat predicting no change between like cases. HSE06's isotropic hyperfine couplings were a median of 22% from 9 measured ones. That missed our marks, but beat predicting no change between like cases."], "members": [{"member": "0.6 Å into the amorphous HfO₂ from interface 1, monolayer WSe₂ under amorphous HfO₂ (started beside Se7)", "HSE06": -1.45, "HISS": -1.48, "r²SCAN": -1.07}, {"member": "0.8 Å into the amorphous HfO₂ from interface 1, monolayer WSe₂ under amorphous HfO₂ (started beside O132)", "note": "In charge −1 the atoms ended in different forms in HSE06 and r²SCAN, so part of their difference is one of structure.", "HSE06": -0.93, "HISS": -0.91, "r²SCAN": -0.56}, {"member": "1.7 Å into the amorphous HfO₂ from interface 1, monolayer WSe₂ under amorphous HfO₂ (started beside O185)", "note": "In charge 0 the atoms ended in different forms in HSE06 and r²SCAN, so part of their difference is one of structure."}, {"member": "4.0 Å into the amorphous HfO₂ from interface 1, monolayer WSe₂ under amorphous HfO₂ (started beside O136)", "HSE06": -0.77, "HISS": -0.72, "r²SCAN": -0.34}, {"member": "6.7 Å into the amorphous HfO₂ from interface 2, monolayer WSe₂ over amorphous HfO₂ (started beside O142)", "note": "Its own record counts from the other face of monolayer WSe₂, whose edge differs by -0.02 eV in HSE06. In charge −1 the atoms ended in different forms in HSE06 and r²SCAN, so part of their difference is one of structure.", "HSE06": -0.76, "HISS": -0.74, "r²SCAN": -0.37}]}]}